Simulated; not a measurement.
{"formula": "Cu3Mg(OH)6Cl2", "space_group": "P-3m1", "property": "Bader charges", "method": {"name": "r²SCAN+U+rVV10 (U = 3 eV on Cu), with Bader's analysis of the density", "program": "our DFT code", "known_error": "In our tests on over 100 crystals, our DFT code's and VASP's mean charges of an element differed by 0.01 e in the median, and by about 0.3 e at most, in perchlorates, where our DFT code's match a calculation with all the electrons."}, "notes": ["A Bader charge is not an oxidation state: in a salt it's usually smaller, and in an alloy it also counts how the atoms share the space.", "Our own script averages the atoms' charges, and gives any maximum of the density on a bond between two like atoms of a non-metal or metalloid to those atoms.", "The remaining notes are on the crystal's structure and ground state.", "In our tests on ten oxides and oxychlorides of divalent Cu, the gap in r²SCAN with a U missed measured ones by 0.4 eV on average, and was from 1.0 too narrow to 0.4 too wide.", "r²SCAN+U+rVV10 can choose the wrong magnetic order, or give one to a crystal that really has none."], "caution": "The crystal's structure or ground state is in some doubt; see the notes after the results.", "structure": {"cell": {"a": 6.21, "c": 5.693}, "sites": [["Cu", "3e", 0.5, 0, 0], ["Mg", "1a", 0, 0, 0], ["O", "6i", 0.175, 0.825, 0.1597], ["H", "6i", 0.1993, 0.8007, 0.3243], ["Cl", "2d", "1/3", "2/3", 0.6329]], "relaxed_in": "r²SCAN+U+rVV10 (U = 3 eV on Cu)", "starting_structure": "a measured one from the Crystallography Open Database"}, "values": {"mean_charges_e": {"Cu": 1.22, "Mg": 1.78, "O": -1.26, "H": 0.6, "Cl": -0.74}, "mean_basin_volumes_Å3": {"Cu": 9.5, "Mg": 4.9, "O": 14.1, "H": 2.3, "Cl": 27.4}}, "ground_state": {"method": "r²SCAN+U+rVV10", "program": "our DFT code", "energy_above_hull_meV_per_atom": 0, "magnetic_order": "ferromagnetic", "kind_of_order_is_decided_in_this_method": false}, "notes_on_the_results": {"notes": ["The remaining notes are on the crystal's structure and ground state.", "The magnetic order is undecided, since the lowest states are too close to rank with confidence."]}, "run_times": {"this_property": ["Our DFT code, r²SCAN+U+rVV10 single point with Bader charges (18 atoms, 288 k-points, spin-polarised): 23 s on 16 vCPUs (AMD EPYC)."]}}